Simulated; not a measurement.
{"material": "amorphous Hf₀.₉Y₀.₁O₁.₉₅ on GaN", "family": "amorphous insulators on GaN and silicon carbide", "design": {"channel": "GaN", "host": "Hf", "guest": "Y", "share": 0.1, "nitrogen": 0}, "what": "one cell of amorphous Hf₀.₉Y₀.₁O₁.₉₅", "formula": "Hf32Y4O70", "method": "Quenched from the melt with the learned potential PET-MAD, which also gave the vibrations, and relaxed with its cell in r²SCAN (our DFT code). The gap with vibrations is from one snapshot, so its difference from the gap at rest is noisy. A gap is at Γ. It passes over one filled level for every 20 anions, and up to as many empty ones that are spread over fewer than ten atoms. The optical permittivity is from r²SCAN in VASP.", "check_against_measurements": {"summary": "Barriers for holes were compared with 18 photoemission values from three groups, mostly of simple oxides on GaN. A change of insulator within one group's values was 0.63 eV off, against 1.03 eV for predicting no change, but among the metal oxides alone it was hardly better than predicting no change. Barriers for electrons failed the same check (1.6 eV off, no better than no change), and oxynitrides, the interface's own dipole and the other properties are unchecked.", "properties": {"barrier for holes": {"bar": "missed, with an error in a change of 0.63 eV, where 0.5 was allowed and predicting no change gives 1.03", "least_change_taken_as_resolved": "0.65 eV"}}, "failed": {"barrier for electrons": "an error in a change of 1.63 eV, against a bar of 0.50 and 1.60 for predicting no change"}}, "caveats": ["The hybrid's gaps of these glasses can miss those of real films by about 2 eV either way. Silica's is 9.9 eV against a measured 8.9 (Afanas'ev and Stesmans, 2000), and MgO's barriers on GaN are 2.3 eV for holes and 0.1 for electrons, against a measured 1.2 and 2.8 (Supardan and colleagues, 2019)."], "caution": "Some of these results are doubtful; see the notes after them.", "quench_ps": 13.8, "partly_crystallised": false, "density_g_cm3": 8.592, "optical_permittivity_zz": 4.098, "gap_ev": {"r2scan": 4.516, "hse06": 5.596, "dielectric_dependent_pbe0": 6.298, "dielectric_dependent_pbe0_with_vibrations": 6.177}, "cations": {"Hf": {"anions_around": 6.406, "median_bond_angstrom": 2.099}, "Y": {"anions_around": 6.5, "median_bond_angstrom": 2.32}}, "largest_force_left_ev_angstrom": 0.051, "structure_from_learned_potential": {"lattice_angstrom": [[11.182, 0.0, 0.0], [0.0, 11.182, 0.0], [0.0, 0.0, 11.182]], "sites_fractional": [["O", 0.3422, 0.0012, 0.3233], ["O", 0.1402, 0.1405, 0.8189], ["O", 0.7837, 0.9527, 0.0991], ["O", 0.2059, 0.4917, 0.4339], ["O", 0.7118, 0.7244, 0.642], ["O", 0.2292, 0.491, 0.2041], ["Y", 0.4821, 0.8576, 0.249], ["Y", 0.9262, 0.0913, 0.1279], ["Hf", 0.6977, 0.6647, 0.8328], ["O", 0.3859, 0.1711, 0.7514], ["Hf", 0.8038, 0.2221, 0.8669], ["O", 0.8409, 0.2427, 0.4696], ["O", 0.9023, 0.3125, 0.7335], ["Hf", 0.8639, 0.4951, 0.0095], ["Hf", 0.272, 0.4896, 0.63], ["O", 0.4458, 0.8621, 0.5891], ["Hf", 0.5214, 0.6978, 0.5769], ["O", 0.1057, 0.939, 0.4376], ["O", 0.1577, 0.6993, 0.3009], ["O", 0.6662, 0.4542, 0.2093], ["Hf", 0.685, 0.1005, 0.4428], ["Hf", 0.1671, 0.6017, 0.9486], ["Hf", 0.8015, 0.6376, 0.4973], ["O", 0.3106, 0.9095, 0.8137], ["O", 0.1103, 0.2082, 0.5217], ["O", 0.3383, 0.6667, 0.9833], ["Hf", 0.3482, 0.3677, 0.1299], ["O", 0.2783, 0.035, 0.5959], ["O", 0.2696, 0.4421, 0.9604], ["O", 0.7651, 0.6338, 0.0325], ["Hf", 0.1146, 0.7375, 0.6954], ["O", 0.2192, 0.2447, 0.0668], ["O", 0.3173, 0.3149, 0.5582], ["O", 0.8124, 0.0483, 0.8368], ["Y", 0.9801, 0.0847, 0.4404], ["O", 0.2896, 0.2488, 0.278], ["Hf", 0.221, 0.1941, 0.6645], ["O", 0.7562, 0.825, 0.8636], ["O", 0.5311, 0.6271, 0.7418], ["Hf", 0.2869, 0.9066, 0.4688], ["O", 0.5525, 0.122, 0.5728], ["O", 0.6606, 0.7553, 0.2172], ["O", 0.969, 0.8391, 0.2484], ["Hf", 0.7802, 0.3522, 0.5975], ["Hf", 0.3587, 0.8525, 0.9857], ["Hf", 0.1948, 0.3174, 0.4043], ["Hf", 0.1275, 0.2928, 0.9244], ["O", 0.7716, 0.4602, 0.4236], ["O", 0.4149, 0.4189, 0.7451], ["O", 0.839, 0.0536, 0.3135], ["Hf", 0.6749, 0.9699, 0.953], ["O", 0.2699, 0.6115, 0.7719], ["Hf", 0.3314, 0.6041, 0.3377], ["Hf", 0.1379, 0.9722, 0.8902], ["O", 0.8274, 0.5411, 0.8303], ["O", 0.448, 0.6573, 0.2037], ["O", 0.6741, 0.2757, 0.7393], ["O", 0.0911, 0.095, 0.2436], ["O", 0.7989, 0.2427, 0.1703], ["O", 0.3978, 0.5738, 0.526], ["O", 0.9123, 0.4703, 0.183], ["O", 0.5642, 0.9637, 0.8119], ["Hf", 0.5867, 0.4344, 0.3825], ["Hf", 0.1058, 0.8095, 0.1341], ["O", 0.3914, 0.7678, 0.3974], ["O", 0.1643, 0.7938, 0.9527], ["O", 0.4981, 0.4429, 0.0371], ["O", 0.2746, 0.0204, 0.0117], ["O", 0.5617, 0.6492, 0.9531], ["O", 0.9596, 0.7497, 0.5976], ["Hf", 0.0633, 0.5342, 0.2635], ["Y", 0.8443, 0.899, 0.6974], ["O", 0.6424, 0.2621, 0.3456], ["O", 0.8624, 0.5092, 0.6144], ["O", 0.8129, 0.0265, 0.5536], ["O", 0.7445, 0.3696, 0.9759], ["O", 0.6214, 0.6216, 0.4452], ["O", 0.5989, 0.3866, 0.5565], ["Hf", 0.8436, 0.3467, 0.3042], ["O", 0.0456, 0.9002, 0.751], ["O", 0.1941, 0.7603, 0.5369], ["Hf", 0.2564, 0.0923, 0.1856], ["O", 0.2809, 0.8514, 0.1551], ["Hf", 0.6038, 0.6092, 0.1254], ["O", 0.0604, 0.6351, 0.0961], ["O", 0.0384, 0.9569, 0.0373], ["O", 0.0293, 0.352, 0.3311], ["O", 0.9631, 0.2212, 0.9696], ["O", 0.6281, 0.961, 0.3476], ["Hf", 0.4349, 0.9976, 0.7063], ["Hf", 0.427, 0.5422, 0.8831], ["Hf", 0.5075, 0.2795, 0.6703], ["Hf", 0.6298, 0.2892, 0.1044], ["O", 0.4673, 0.2284, 0.1327], ["Hf", 0.7808, 0.8794, 0.2662], ["O", 0.5192, 0.9022, 0.0489], ["O", 0.0361, 0.6428, 0.8288], ["O", 0.6671, 0.154, 0.9828], ["O", 0.8339, 0.7987, 0.4219], ["O", 0.0317, 0.4498, 0.9337], ["O", 0.4287, 0.4454, 0.3043], ["Hf", 0.0289, 0.7737, 0.4212], ["O", 0.1013, 0.556, 0.6276], ["Hf", 0.9883, 0.4824, 0.7438], ["O", 0.1562, 0.361, 0.7441], ["O", 0.9602, 0.6044, 0.3943]]}, "structure_after_r2scan": {"lattice_angstrom": [[10.873, -0.041, 0.066], [-0.041, 11.203, 0.073], [0.066, 0.073, 11.405]], "sites_fractional": [["O", 0.3505, 0.0019, 0.3224], ["O", 0.1301, 0.1418, 0.813], ["O", 0.7816, 0.9539, 0.098], ["O", 0.1936, 0.4987, 0.4425], ["O", 0.7087, 0.7322, 0.6331], ["O", 0.2337, 0.4734, 0.2206], ["Y", 0.4803, 0.8527, 0.2471], ["Y", 0.9265, 0.0945, 0.1233], ["Hf", 0.6932, 0.6686, 0.8114], ["O", 0.3811, 0.1705, 0.7513], ["Hf", 0.7947, 0.2222, 0.8618], ["O", 0.8458, 0.2391, 0.4743], ["O", 0.9025, 0.3205, 0.7348], ["Hf", 0.8615, 0.4874, 0.0165], ["Hf", 0.2678, 0.491, 0.6399], ["O", 0.4571, 0.8732, 0.5887], ["Hf", 0.5197, 0.7051, 0.5707], ["O", 0.1129, 0.9417, 0.4329], ["O", 0.1677, 0.7003, 0.3025], ["O", 0.6539, 0.4499, 0.2111], ["Hf", 0.6867, 0.0966, 0.4448], ["Hf", 0.1663, 0.6117, 0.947], ["Hf", 0.8025, 0.6356, 0.4918], ["O", 0.29, 0.8975, 0.794], ["O", 0.126, 0.2126, 0.51], ["O", 0.3504, 0.675, 0.9778], ["Hf", 0.3337, 0.3581, 0.1195], ["O", 0.2786, 0.0367, 0.5965], ["O", 0.2645, 0.4475, 0.9641], ["O", 0.7831, 0.6269, 0.0686], ["Hf", 0.121, 0.7479, 0.6949], ["O", 0.2118, 0.2375, 0.0523], ["O", 0.3272, 0.3192, 0.5648], ["O", 0.7972, 0.0497, 0.8248], ["Y", 0.9951, 0.093, 0.4234], ["O", 0.2827, 0.2408, 0.265], ["Hf", 0.2159, 0.196, 0.6604], ["O", 0.7467, 0.8261, 0.8574], ["O", 0.5216, 0.6385, 0.7397], ["Hf", 0.2964, 0.9136, 0.4689], ["O", 0.5549, 0.1167, 0.5823], ["O", 0.6612, 0.7545, 0.2219], ["O", 0.9732, 0.8414, 0.2495], ["Hf", 0.7827, 0.3515, 0.5956], ["Hf", 0.372, 0.8627, 0.9657], ["Hf", 0.2219, 0.3295, 0.3987], ["Hf", 0.1209, 0.2947, 0.9151], ["O", 0.7815, 0.4558, 0.4224], ["O", 0.4187, 0.4192, 0.7528], ["O", 0.8414, 0.0613, 0.3081], ["Hf", 0.6733, 0.9649, 0.9556], ["O", 0.2698, 0.6095, 0.7777], ["Hf", 0.3308, 0.6048, 0.3563], ["Hf", 0.1341, 0.973, 0.8862], ["O", 0.8231, 0.5503, 0.8426], ["O", 0.4478, 0.6415, 0.219], ["O", 0.6721, 0.2773, 0.7353], ["O", 0.0985, 0.0807, 0.2293], ["O", 0.7915, 0.2458, 0.1665], ["O", 0.3904, 0.5817, 0.5384], ["O", 0.9191, 0.4573, 0.1839], ["O", 0.5179, 0.9428, 0.8472], ["Hf", 0.5867, 0.4313, 0.3832], ["Hf", 0.1123, 0.8139, 0.1349], ["O", 0.404, 0.7684, 0.408], ["O", 0.1688, 0.7983, 0.9583], ["O", 0.4918, 0.4338, 0.0406], ["O", 0.2844, 0.0222, 0.9913], ["O", 0.5827, 0.6282, 0.9498], ["O", 0.9631, 0.7552, 0.5943], ["Hf", 0.0645, 0.53, 0.2675], ["Y", 0.8448, 0.9026, 0.6891], ["O", 0.646, 0.2593, 0.3556], ["O", 0.8467, 0.5173, 0.6234], ["O", 0.8205, 0.0227, 0.544], ["O", 0.7344, 0.3688, 0.97], ["O", 0.6201, 0.6153, 0.4463], ["O", 0.6002, 0.3868, 0.5554], ["Hf", 0.8454, 0.3355, 0.3068], ["O", 0.0388, 0.9029, 0.7512], ["O", 0.2004, 0.7658, 0.5361], ["Hf", 0.2699, 0.0835, 0.1735], ["O", 0.2879, 0.8707, 0.1494], ["Hf", 0.6086, 0.6089, 0.1277], ["O", 0.0746, 0.6341, 0.1037], ["O", 0.0362, 0.9566, 0.0335], ["O", 0.0361, 0.3442, 0.334], ["O", 0.9544, 0.2243, 0.9645], ["O", 0.6282, 0.9592, 0.3496], ["Hf", 0.4308, 0.9998, 0.7063], ["Hf", 0.4298, 0.5416, 0.8855], ["Hf", 0.5012, 0.2835, 0.6676], ["Hf", 0.6221, 0.2869, 0.0966], ["O", 0.4562, 0.2149, 0.1254], ["Hf", 0.7821, 0.8806, 0.2674], ["O", 0.5283, 0.8893, 0.0588], ["O", 0.0358, 0.655, 0.8286], ["O", 0.6615, 0.1494, 0.9807], ["O", 0.8339, 0.7986, 0.4196], ["O", 0.0289, 0.4559, 0.9299], ["O", 0.4098, 0.4288, 0.3543], ["Hf", 0.0344, 0.7764, 0.4209], ["O", 0.0983, 0.5655, 0.6347], ["Hf", 0.9791, 0.4945, 0.7486], ["O", 0.1562, 0.3626, 0.7415], ["O", 0.9613, 0.6074, 0.3925]]}, "notes_on_the_results": {"known_limit": "Against 12 measured cases on GaN and SiC, ten of this method's conduction edges were within about 0.8 eV, as often high as low. MgO's was about 3 eV too low, and that of an oxide of Al and Ti 1.5 eV too high. So a change in the barrier for electrons between insulators was no better than predicting none. "}, "run_times": ["r²SCAN and HSE06 on the channel's crystal in our DFT code (4 atoms): 11 s on 16 vCPUs (Intel Xeon).", "melt, quench and vibrations of the glass with PET-MAD, 6 runs (106 atoms): 2,317 to 2,906 s each on 4 vCPUs (AMD EPYC).", "r²SCAN relaxation of the glass in our DFT code, 6 runs (106 atoms): 122 to 735 s each on 16 vCPUs (AMD EPYC, Intel Xeon).", "levels of the glass in our DFT code, once with HSE06 and twice with dielectric-dependent PBE0, 6 runs (106 atoms): 489 to 1,132 s each on 16 vCPUs (AMD EPYC, Intel Xeon).", "melt and quench of the insulator on the channel with PET-MAD, 10 runs (283 atoms): 680 to 2,618 s each on 16 vCPUs (AMD EPYC, Intel Xeon).", "r²SCAN relaxation of the stack in our DFT code, 10 runs (373 atoms): 371 to 1,405 s each on 16 vCPUs (AMD EPYC, Intel Xeon)."]}